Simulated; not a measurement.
{"title": "HCl splitting its H–Cl bond, from starts over In and O, on fluorinated bixbyite In₂O₃(111), with 10.1 F per nm²", "sort": "an etchant's dissociation", "process": "chemical etching, by neutral molecules or atoms in a vacuum, with no ions, light or solvent", "equation": "the surface + HCl(g) → Cl (on 1 In) + H (on 1 O)", "notation": "A star marks an atom that is bound to the rest of the solid, a dot a dangling bond, and (g) one molecule or atom in the gas.", "surface": "fluorinated bixbyite In₂O₃(111), with 10.1 F per nm².", "molecules": ["HCl, hydrogen chloride"], "series": [{"series": "A molecule parts over two of the surface's atoms (the proton's relay: none; the surface: fluorinated bixbyite In₂O₃(111), with 10.1 F per nm²; the atoms to which its halves are drawn: In and O)", "what_changes": "the etchant", "here": "HCl"}, {"series": "A molecule parts over two of the surface's atoms (the etchant: HCl; the proton's relay: none; the atoms to which its halves are drawn: a cation and O)", "what_changes": "the surface and its site", "here": "fluorinated bixbyite In₂O₃(111), with 10.1 F per nm²; In and O"}], "method": {"slab": "The slab was cut from the bulk crystal, with 3 trilayers, of which the lowest is held. Some of the top layer's O were each exchanged for two F, at places that were sought with the learned potential PET-MAD and ranked in r²SCAN+rVV10. That layer is a disordered oxyfluoride, with one F in nine below the plane of its In. Its back is bare and relaxed. For this record DFT relaxed all but the 40 held atoms of the slab's 129 (In₄₈O₆₃F₁₈), in a periodic cell of 14.32 by 14.32 Å at 120° (1.78 nm²) that is 25 Å high.", "dft": "Plane-wave PAW DFT, with a cutoff of 570 eV (around which the plane waves fade out), the Γ point alone, Gaussian smearing of 0.01 eV and a dipole correction. Each gas is one molecule in a box, at the same cutoff. Structures were converged on r²SCAN+rVV10's own forces, to 0.03 eV/Å unless a doubt says otherwise, by our optimiser, in which a learned potential only chooses the next point. Each energy is then a single point with a search for lower electronic states, magnetic ones included. The values in HSE06-D3(BJ), rev-vdW-DF2, RPBE and ωB97M-V are such single points on r²SCAN+rVV10's structures, and not those methods' own minima or saddles. RPBE has no dispersion term, so can put a state that dispersion binds, as it does a large adsorbed molecule, far too high.", "search": "Paths were searched with the potential PET-MAD (PET-MAD-S 1.6, learned from r²SCAN without spin), with D3(BJ) added. From 6 choices of reacting atoms it relaxed 108 poses with the bonds half made, tried to climb from 15 of them to saddles, and drove the bonds from 10 other starts, and found 22 paths, repeats included. The choices were of these sorts: over two bonded atoms; over two atoms that aren't bonded. One of the lowest paths was then tried in DFT. A lower path, or another reaction altogether, may exist. Any barrier between the gas and the path's start wasn't searched for in DFT. Beside those counts, a second search from 32 new starts, with another learned potential, offered DFT two further paths.", "zero_point_terms": "They are harmonic, from the vibrations of 11 atoms at and around the reacting bonds, with all the others held."}, "known_errors": ["This sort of step hasn't been checked against measurements. Where 17 saddles from the same search were set against experiments, mostly for small molecules on silicon and metals, r²SCAN+rVV10's energy from the gas was off by 0.38 eV on average (70% of their mean size), and too low in 16.", "In a random 44 steps with a whole barrier, a harder search from another seed moved that by a mean 0.04 eV (3%), and lowered no highest saddle by over 0.05 eV, but in two it found only a barrier 0.3 or 0.5 eV (5 or 48%) higher. Of eight with a partial or stray path, it lowered one by 1.05 eV (75% of those barriers' mean). Of 11 with no barrier, it gave a saddle in one. ", "Energies are electronic ones, extrapolated to no smearing, with no zero-point, thermal or entropy terms and no spin–orbit coupling. They hold for this slab and coverage, and the slab's size wasn't varied for this case."], "doubts": ["Some of these results are doubtful; see the notes after them."], "reacting_bonds": {"mechanism_searched": "The molecule's Cl is drawn towards In, but may end elsewhere. Its H is drawn towards O, but may end elsewhere.", "site_and_mechanism": "over two bonded atoms", "bonds_to_break": ["Cl130–H131"], "pairs_that_the_search_drew_together": ["In103–Cl130", "O115–H131"]}, "outcome": "No barrier was found along this path. DFT followed it downhill to the reacted state. It starts 0.16 eV below the reactants apart, with the gas's nearest atom 2.9 Å from one of the surface's. The gas can also stay whole, as the adsorbed complex, and the barrier from that is unknown.", "values": [{"quantity": "barrier from the path's start to its end", "definition": "No saddle was found, in r²SCAN+rVV10. The other methods didn't test that.", "eV": {"r²SCAN+rVV10": 0.0}}, {"quantity": "adsorption energy", "definition": "The energy of the adsorbed complex less that of the reactants apart. It's negative where the gas binds, before it reacts. Only places near the reacting sites were searched.", "eV": {"r²SCAN+rVV10": -0.47, "HSE06-D3(BJ)": -0.32, "rev-vdW-DF2": -0.34, "RPBE": 0.2, "ωB97M-V": -0.37}, "agreement": "The slab's 4 methods with dispersion agree on the sign, and span 0.15 eV, or 32% of r²SCAN+rVV10's value. RPBE, without dispersion, has the opposite sign to r²SCAN+rVV10.", "zero_point_term_to_add_eV": {"r²SCAN+rVV10": 0.05}}, {"quantity": "reaction energy", "definition": "The energy of the path's end less that of the reactants apart. It's negative where the step releases energy. The product is the minimum in which this path ends, and may not be the lowest.", "eV": {"r²SCAN+rVV10": -0.92, "HSE06-D3(BJ)": -0.89, "rev-vdW-DF2": -0.68, "RPBE": -0.18, "ωB97M-V": -0.87}, "agreement": "The slab's 4 methods with dispersion agree on the sign, and span 0.24 eV, or 26% of r²SCAN+rVV10's value. RPBE, without dispersion, has the same sign as r²SCAN+rVV10.", "zero_point_term_to_add_eV": {"r²SCAN+rVV10": 0.14}}], "notes": ["A separate search over sites and conformers found no product of this equation alone that lies more than 0.05 eV below this path's."], "states": {"about": "All of these are r²SCAN+rVV10's, unless a key names another method. An atom's number is its place in the cell, and a bonded neighbour is any atom within about 1.3 times the sum of the covalent radii, which at a saddle can be a mere contact. Energies count from the surface before the step, with any arriving gas far away. Stiff vibrations are the harmonic ones above 1300 cm⁻¹, of the atoms around the reacting bonds alone. A slab's gap and edges are those of the whole thin slab at its k-points, surface states and underside included, so they aren't the material's own. Where a molecule has no bound empty level, its LUMO is a state of its box. The dipole is the whole cell's, and is positive where its positive end is on top.", "in_order": [{"state": "the surface before the step", "is": "a minimum", "bonded_neighbours_Å": {"In103": "O85 2.08, O115 2.10, O88 2.15, O83 2.35, F123 2.19, F129 2.21", "O115": "In98 2.08, In103 2.10, In106 2.11"}, "bader_charges_e": {"In103": 2.02, "O115": -1.23}, "gap_eV": {"r²SCAN+rVV10": 1.55, "HSE06-D3(BJ)": 2.55}, "band_edges_from_the_vacuum_eV": {"r²SCAN+rVV10": {"highest_filled": -7.66, "lowest_empty": -6.11}, "HSE06-D3(BJ)": {"highest_filled": -8.44, "lowest_empty": -5.89}}, "dipole_e_Å": -1.09}, {"state": "the arriving gas", "is": "a molecule of HCl", "lengths_Å": {"Cl130–H131": 1.28}, "stiff_vibrations_per_cm": [2973], "bonded_neighbours_Å": {"Cl130": "H131 1.28", "H131": "Cl130 1.28"}, "bader_charges_e": {"Cl130": -0.29, "H131": 0.29}, "homo_lumo_gap_eV": {"r²SCAN+rVV10": 7.77, "HSE06-D3(BJ)": 8.29}}, {"state": "the adsorbed complex", "is": "a minimum off the path, the lowest that was found with the gas whole, which may lie at another site", "energy_eV": -0.47, "lengths_Å": {"Cl130–H131": 1.34, "Cl130–In99": 2.84, "H131–F123": 1.54}, "stiff_vibrations_per_cm": [2243], "bonded_neighbours_Å": {"In99": "O109 2.10, O90 2.12, O88 2.17, O77 2.28, F125 2.18, Cl130 2.84", "F123": "In103 2.26, In97 2.31", "Cl130": "H131 1.34, In99 2.84", "H131": "Cl130 1.34"}, "bader_charges_e": {"In99": 1.98, "F123": -0.78, "Cl130": -0.4, "H131": 0.44, "sum over the atoms from the gas": 0.04}, "gap_eV": {"r²SCAN+rVV10": 1.53, "HSE06-D3(BJ)": 2.52}, "dipole_e_Å": -0.87, "other_bonds_since_the_reactants": "In99–Cl130 and In108–F118 formed"}, {"state": "the path's start", "is": "no minimum, but the point from which DFT's free relaxation began, as the potential's search placed it", "energy_eV": -0.16, "lengths_Å": {"Cl130–H131": 1.28, "In103–Cl130": 3.97, "O115–H131": 2.87}}, {"state": "the path's end", "is": "a minimum", "energy_eV": -0.92, "lengths_Å": {"Cl130–H131": 2.15, "In103–Cl130": 2.41, "O115–H131": 0.98}, "stiff_vibrations_per_cm": [3431], "bonded_neighbours_Å": {"In103": "O85 2.09, O88 2.15, O115 2.43, O83 2.55, F129 2.30, F123 2.30, Cl130 2.41", "O115": "H131 0.98, In98 2.11, In106 2.17, In103 2.43", "Cl130": "In103 2.41", "H131": "O115 0.98"}, "bader_charges_e": {"In103": 1.95, "O115": -1.27, "Cl130": -0.59, "H131": 0.62, "sum over the atoms from the gas": 0.03}, "gap_eV": {"r²SCAN+rVV10": 1.56, "HSE06-D3(BJ)": 2.56}, "dipole_e_Å": -1.27, "other_bonds_since_the_reactants": "In99–F123 formed"}]}, "structures": {"about": "Positions in Å of the reacting groups and the atoms that hold them, with the vacuum along +z. The minima and saddles are r²SCAN+rVV10's. The slab is periodic in its plane, so two bonded atoms may be printed a cell apart.", "the path's start": "O83 12.79 0.94 11.90; O85 10.90 -1.61 12.06; O88 9.10 0.82 12.17; In98 12.75 2.96 12.68; In103 10.92 0.19 13.13; In106 9.12 2.89 13.06; O115 11.05 2.23 13.62; F123 9.56 -1.11 14.23; F129 12.74 -0.73 13.98; Cl130 11.15 1.38 16.91; H131 11.11 2.58 16.48", "the path's end": "O83 12.75 0.96 11.98; O85 10.83 -1.62 12.14; O88 9.18 0.86 12.25; In98 12.86 2.98 12.63; In103 10.83 0.06 13.39; In106 9.04 2.92 13.03; O115 11.07 2.46 13.63; F123 9.03 -1.19 14.13; F129 12.84 -0.93 13.89; Cl130 10.98 0.55 15.75; H131 11.15 2.37 14.61"}, "notes_on_the_results": {"doubts": ["The ending has many forms. This is the lowest that a search found in this cell, and an adsorbate may bring about a lower one. The slab's highest filled level lies in its lower half, about 0.3 eV inside the upper half's gap.", "By the adsorbed complex, In108–F118 formed too. The search didn't ask for that, and the energies include it."]}, "run_times": ["search for the step's paths with the learned potential PET-MAD and D3(BJ) (131 atoms): 1,076 s on 16 vCPUs (Intel Xeon).", "starts for a second search with the learned potential PET-MAD and D3(BJ) (131 atoms): 455 s on 8 vCPUs (AMD EPYC).", "searches for saddles and their ends with a learned potential, and not DFT (131 atoms): 26 s on one shared H100.", "single points on a second search's paths with the learned potential PET-MAD and D3(BJ) (131 atoms): 159 s on 4 vCPUs (AMD EPYC).", "r²SCAN+rVV10 relaxation, with the learned potential PET-MAD choosing the steps, 8 runs (129 to 131 atoms): 60 to 324 s each on 16 vCPUs (AMD EPYC, Intel Xeon).", "r²SCAN+rVV10 single point, with a search for lower electronic states, 10 runs (129 to 131 atoms): 82 to 699 s each on 16 vCPUs (AMD EPYC, Intel Xeon).", "r²SCAN+rVV10 relaxation of a molecule in the DFT code, with the learned potential PET-MAD choosing the steps (2 atoms): 14 s on 8 vCPUs (AMD EPYC).", "r²SCAN+rVV10 single point of a molecule in the DFT code, with a search for lower electronic states (2 atoms): 14 s on 8 vCPUs (AMD EPYC).", "r²SCAN+rVV10 search for saddles and their ends in the DFT code, with the learned potential PET-MAD choosing the steps (131 atoms): 282 s on 16 vCPUs (Intel Xeon).", "search for the lowest product with the learned potential PET-MAD and D3(BJ) (131 atoms): 331 s on 16 vCPUs (Intel Xeon).", "rev-vdW-DF2 single point of a molecule in the DFT code, with a search for lower electronic states (2 atoms): 11 s on 8 vCPUs (AMD EPYC).", "RPBE single point of a molecule in the DFT code, with a search for lower electronic states (2 atoms): 6 s on 8 vCPUs (AMD EPYC).", "HSE06-D3(BJ) single point of a molecule in the DFT code, with a search for lower electronic states (2 atoms): 11 s on 8 vCPUs (AMD EPYC).", "ωB97M-V single point of a molecule in the DFT code, with a search for lower electronic states (2 atoms): 27 s on 8 vCPUs (AMD EPYC).", "rev-vdW-DF2 single point, with a search for lower electronic states (129 atoms): 57 s on 16 vCPUs (AMD EPYC).", "RPBE single point, with a search for lower electronic states (129 atoms): 183 s on 16 vCPUs (Intel Xeon).", "HSE06-D3(BJ) single point, with a search for lower electronic states (129 atoms): 17 s on one H100.", "ωB97M-V single point, with a search for lower electronic states (129 atoms): 1,922 s on 16 vCPUs (AMD EPYC 9755).", "rev-vdW-DF2 single points on 2 structures in the DFT code, with a search for lower electronic states (131 atoms): 135 s on 16 vCPUs (AMD EPYC).", "RPBE single points on 2 structures in the DFT code, with a search for lower electronic states (131 atoms): 256 s on 16 vCPUs (Intel Xeon).", "HSE06-D3(BJ) single points on 2 structures in the DFT code, with a search for lower electronic states (131 atoms): 36 s on one H100.", "ωB97M-V single points on 2 structures in the DFT code, with a search for lower electronic states (131 atoms): 80 s on one H100.", "r²SCAN+rVV10 force constants by finite differences in the DFT code, 3 runs (129 to 131 atoms): 864 to 1,737 s each on 16 vCPUs (AMD EPYC 9755, Intel Xeon).", "r²SCAN+rVV10 force constants by finite differences in the DFT code (2 atoms): 23 s on 8 vCPUs (AMD EPYC)."]}